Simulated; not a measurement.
{"step": "H2* → 2 H*", "covered_by": "acac*, 4 in the cell, or 2.3 a nm²", "abbreviations": {"acac": "acetylacetonate, C5H7O2"}, "face": "Mo(110)", "about": "Part of a network of reactions for the thermal atomic layer deposition of Mo on itself. The slab was cut from the crystal at rev-vdW-DF2's lattice (a = 3.149 Å), and is 6.7 Å thick, with its lowest 50% of atoms held. In rev-vdW-DF2's tests of this slab with Cl, CO and an adatom, a finer k-mesh than the energies' moved an energy of adsorption by up to 0.03 eV (1.5%), a wider cell (where the site was the same) by 0.02 eV (0.8%), and more held layers by 0.02 eV (0.9%), where the percentages are of those energies' mean size. ", "method": "Plane-wave PAW DFT in our DFT code. rev-vdW-DF2 made the structures and vibrations, from starts that learned potentials proposed, and r²SCAN+rVV10, optB88-vdW and RPBE are single points on those structures. optB88-vdW is close kin to rev-vdW-DF2, so their agreement shows little. RPBE has no dispersion, so it binds large fragments too weakly, to the slab and to each other. A star marks what is adsorbed. Energies are electronic, with no zero-point energy unless they say so. PET-MAD ran with D3 dispersion. The slab is Mo100, with its lowest 50 atoms held, in a cell of 1.75 nm² by 25 Å, with a dipole correction. Its k-mesh is 2×2 shifted for structures and 3×3 for energies, which are extrapolated from a Gaussian smearing of 0.2 eV. Each energy had a search for lower electronic states. rev-vdW-DF2's also tested for a magnet, and the other methods have spin only where it found one. In a bond or a structure the slab's atoms are marked (s) and the layer's (l), and z is from the slab's highest atom under the layer alone. Atoms count as bonded within 1.22 times the sum of their covalent radii plus 0.1 Å, and hollows of different stacking aren't told apart. Wavenumbers are with the slab held still, so by the reduced mass the stretch of a bond to one of its atoms is too low, by up to about half where that atom is much the lighter. The layer is held still too, so the stretch of a heavy atom's bond to one of its light atoms can be several times too low. The layer's copies are spectators, and whatever the equation names is added to them. Every structure has that same count, which stay whole on the slab but are arranged anew, and its energy is taken against the layer alone, as its own search arranged it, which needn't be the lowest way. What is added can squeeze the spectators into the rest of a small cell, which can cost more than on a wide face at this coverage. Only a metal atom that is added, bare or in a complex, may bond to spectators, and not if one of its ligands is their like. Any other bond to one counts as another species, and so as another step. Whether such a layer would form, or last at a process's temperature, isn't tested here. Each reactant and product is at its lowest found, in a cell of its own with the whole layer. But H2* was sought by landing the free molecule, so a lower form may lie behind a barrier. A path may pass through such a form, and the values still count from the given one.", "the_layer_alone_in_rev-vdW-DF2": {"copies_by_their_bonds": {"C to 1 Mo (×2); C to 2 Mo; O to 2 Mo (×2)": 3, "C to 2 Mo (×3); O to 2 Mo; O to 3 Mo": 1}}, "search": "The learned potential PET-MAD began 18 scans and 40 guesses with the bonds half made, tried tops in 112 further arrangements of the spectators, and refined the lowest. DFT tried 3 of its lowest paths, and a lower one may exist. Moves between sites, of the spectators too, are taken to be faster than the step.", "known_errors": ["Against 15 barriers of small molecules on Ru, Rh, Ir and NiAl, derived from measurements (three are those of functionals that match molecular beams, one of them RPBE), the mean absolute error was 0.41 eV (46% of the mean size) in rev-vdW-DF2, 0.50 (55%) in r²SCAN+rVV10, 0.35 (39%) in optB88-vdW and 0.16 (18%) in RPBE. On average rev-vdW-DF2 put the 7 from the gas 0.56 eV (77%) too low, the 5 splittings on the surface 0.29 eV (31%) too low and the 3 recombinations 0.28 eV (22%) too high. In rev-vdW-DF2, 29 differences between them of over 0.2 eV (0.87 on average) were 58% off, and 86% had the right sign. So rev-vdW-DF2 missed our pass mark (0.2 eV and 25%, with differences under 50% off and 85% right in sign). RPBE met it. Trends between faces are barely tested. No measured case had a halogen, a precursor or a large ligand, or was on Mo or a silicide.", "That check is of clean faces. Among spectators only two values were checked, water's binding among O on Ru and CO's barrier to burning among O on Rh (with 0.44 of a layer, against the measured 0.5), and the mean absolute error was 0.18 eV (20% of the mean size) in rev-vdW-DF2, 0.33 (37%) in r²SCAN+rVV10, 0.18 (21%) in optB88-vdW and 0.27 (30%) in RPBE. These are too few for a pass.", "A lower arrangement may exist. A fragment that is no step's reactant has seldom had such a start.", "Of 161 random states and tops on covered faces, a search twice as long from another seed found one lower by over 0.1 eV for 29 (18%), by 1.12 eV at most, and only a higher one for 25. It found one for 1 of the 2 that had none.", "In 14 random cases with no spin in the narrower cells, VASP's r²SCAN+rVV10 gave the saddles' heights over their two ends within 0.008 eV of this program's on average (1.0% of their mean size), and 0.04 eV at worst."], "outcome": "The top is a saddle that was converged on DFT's forces, with a negative curvature along its mode. DFT relaxations from its two sides gave the structures before and after it. Those could stop at 0.05 eV/Å, so either may be a shelf and no true minimum.", "top_above_the_reactants_eV": {"covered": {"rev-vdW-DF2": 0.06, "r²SCAN+rVV10": 0.12, "optB88-vdW": -0.03, "RPBE": 0.02, "range": "0.15 eV, of values near zero (0.15 eV without RPBE)"}, "clean": {"rev-vdW-DF2": 0.07, "r²SCAN+rVV10": 0.05, "optB88-vdW": 0.09, "RPBE": 0.07}}, "top_above_the_free_molecule_eV": {"covered": {"rev-vdW-DF2": -0.33, "r²SCAN+rVV10": -0.49, "optB88-vdW": -0.26, "RPBE": -0.05, "range": "0.44 eV, 156% of their mean size (0.23 eV without RPBE)", "signs": "agree"}, "clean": {"rev-vdW-DF2": -0.33, "r²SCAN+rVV10": -0.45, "optB88-vdW": -0.27, "RPBE": -0.14}}, "top_above_the_products_eV": {"covered": {"rev-vdW-DF2": 1.0, "r²SCAN+rVV10": 1.28, "optB88-vdW": 0.77, "RPBE": 0.76, "range": "0.52 eV, 55% of their mean size (0.51 eV without RPBE)"}, "clean": {"rev-vdW-DF2": 1.08, "r²SCAN+rVV10": 1.18, "optB88-vdW": 1.08, "RPBE": 1.02}}, "reaction_energy_eV": {"covered": {"rev-vdW-DF2": -0.93, "r²SCAN+rVV10": -1.16, "optB88-vdW": -0.8, "RPBE": -0.75, "range": "0.41 eV, 45% of their mean size (0.36 eV without RPBE)", "signs": "agree"}, "clean": {"rev-vdW-DF2": -1.01, "r²SCAN+rVV10": -1.13, "optB88-vdW": -0.99, "RPBE": -0.95}}, "rise_of_the_top_from_the_clean_face_eV": {"rev-vdW-DF2": 0.0, "r²SCAN+rVV10": -0.04, "optB88-vdW": 0.01, "RPBE": 0.08, "range": "0.12 eV, of values near zero (0.05 eV without RPBE)", "signs": "differ, but only by RPBE's"}, "entrance": "PET-MAD pressed the molecule through the layer onto the slab and lifted it off in several ways, and DFT relaxed only the highest point of the lowest one or two, with the height of its centre held and springs that keep its bonds from stretching far, which can raise it. A point whose layer then moved by over 0.8 Å is passed over, so the easiest way in may be lower. It lay 5.6 Å from the slab, and at -0.04 eV against the free molecule in rev-vdW-DF2. So no clear barrier over the gas was seen, but the potential may hide one further in. The layer moved by up to 0.4 Å in that relaxation, so a point further in may lie higher.", "rates": {"about": "By transition-state theory, at kT/h over the highest in free energy of the top and the two sides, with no tunnelling, diffusion or count of equivalent paths. Where two fragments meet, a constant is per site, and is to be multiplied by both coverages. The adsorbate's atoms vibrate harmonically on a rigid slab, with imaginary modes and those under 50 cm⁻¹ raised to that, which understates the entropy of what is loosely bound. They leave out the layer's own vibrations and the entropy of its arrangements.", "°C": [200, 300, 400], "forward": {"rev-vdW-DF2_zero_point_change_to_the_top_eV": -0.08, "rev-vdW-DF2_prefactor_over_the_top_at_300_°C_per_s": "9.0e+12", "log10_rate_constant_per_s": {"rev-vdW-DF2": [13.0, 13.1, 13.1], "r²SCAN+rVV10": [12.4, 12.6, 12.7], "optB88-vdW": [13.0, 13.1, 13.1], "RPBE": [13.0, 13.1, 13.1], "range": [0.6, 0.5, 0.4], "range_without_RPBE": [0.6, 0.5, 0.4]}}, "backward": {"rev-vdW-DF2_zero_point_change_to_the_top_eV": -0.08, "rev-vdW-DF2_prefactor_over_the_top_at_300_°C_per_s": "3.5e+13", "log10_rate_constant_per_s": {"rev-vdW-DF2": [3.6, 5.5, 6.8], "r²SCAN+rVV10": [0.6, 3.0, 4.7], "optB88-vdW": [5.0, 6.7, 7.8], "RPBE": [5.6, 7.1, 8.2], "range": [5.0, 4.1, 3.5], "range_without_RPBE": [4.4, 3.7, 3.1]}}, "from_the_gas": {"about": "Of an ideal gas that is trapped at every collision, and then either leaves or takes this step, on 15 sites a nm². It assumes a free way to where the path begins, which may be a ready hole in the layer, so the real chance may be orders of magnitude lower.", "collisions_per_site_and_s_at_10_Pa": [57000.0, 52000.0, 48000.0], "log10_chance_per_collision_if_the_way_in_is_free": {"rev-vdW-DF2": [0.0, 0.0, 0.0], "r²SCAN+rVV10": [0.0, 0.0, 0.0], "optB88-vdW": [-0.1, -0.2, -0.2], "RPBE": [-1.2, -1.1, -1.1], "range": [1.2, 1.1, 1.1], "range_without_RPBE": [0.1, 0.2, 0.2]}}}, "in_rev-vdW-DF2": {"apart": {"H2*": "H to 1 Mo (×2)", "H*": "H to 3 Mo"}, "along_the_path": {"before": {"eV_against_the_top_on_the_structures_mesh": -0.05, "parting_H1–H2_Å": 0.89, "bonded": "H to 1 Mo (×2)"}, "top": {"eV_against_the_top_on_the_structures_mesh": 0.0, "parting_H1–H2_Å": 1.13, "bonded": "H to 1 Mo (×2)"}, "after": {"eV_against_the_top_on_the_structures_mesh": -0.97, "parting_H1–H2_Å": 3.02, "bonded": "H to 3 Mo (×2)"}}, "at_the_top": {"bonds_to_the_slab_Å": {"H1–Mo(s)": [1.8], "H2–Mo(s)": [1.8]}, "bader_charge_e": -0.36, "bader_charges_e": {"H1": -0.19, "H2": -0.17}, "work_function_eV": {"the_layer_alone": 3.74, "with_it": 3.68}, "wavenumbers_cm-1": "924i 232 308 484 1603 1727", "to_the_nearest_spectators_Å": ["H1–H(l) 2.41", "H2–O(l) 2.84", "H1–H(l) 2.89"], "structure_Å": "H1 0.00 0.00 1.66; H2 1.08 -0.30 1.54; Mo(s) 0.33 -0.22 -0.09; H(l) -0.59 -2.09 2.70; O(l) 3.70 -1.39 1.58; H(l) 1.33 2.55 2.02"}}, "notes": ["Some of the clean face's values are from a cell of another width.", "Where a top lies below the reactants or the products, the barrier is only the rise to the higher of those."], "doubts": ["Some of these results are doubtful; see the notes after them."], "notes_on_the_results": {"doubts": ["On PET-MAD 17 of 40 starts of H2* on the clean face broke up, so it may split as it lands. Its state is only the lowest that stayed whole."]}, "run_times": ["a search for a fragment's layers with the learned potential PET-MAD (212 atoms): 4,289 s on 16 vCPUs (AMD EPYC).", "anneals by molecular dynamics, and relaxations with a learned potential, and not DFT (156 atoms): 136 s on one shared H100.", "relaxations with a learned potential, and not DFT (156 atoms): 3 s on one shared H100.", "rev-vdW-DF2 relaxation of a slab in our DFT code, 4 runs (156 atoms): 498 to 811 s each on 16 vCPUs (AMD EPYC).", "a run of our DFT code that needed more memory, 3 runs (156 to 158 atoms): 304 to 643 s each on 16 vCPUs (AMD EPYC, Intel Xeon).", "rev-vdW-DF2 single point on a slab in our DFT code, with a search for lower electronic states, 3 runs (156 to 158 atoms): 426 to 523 s each on 32 vCPUs (AMD EPYC, Intel Xeon).", "a search for a fragment's poses with the learned potential PET-MAD (102 atoms): 205 s on 16 vCPUs (AMD EPYC).", "a search for a step's saddles with the learned potential PET-MAD, 2 runs (102 to 158 atoms): 354 to 5,126 s each on 16 vCPUs (AMD EPYC, Intel Xeon).", "a search for a fragment's poses among spectators with the learned potential PET-MAD (158 atoms): 1,434 s on 16 vCPUs (AMD EPYC).", "rev-vdW-DF2 search for a saddle and its ends in our DFT code, with the learned potential PET-MAD choosing the steps (158 atoms): 2,248 s on 16 vCPUs (AMD EPYC).", "r²SCAN+rVV10 single point on a slab in our DFT code, with a search for lower electronic states, 2 runs (156 to 158 atoms): 420 to 625 s each on 16 vCPUs (AMD EPYC, Intel Xeon).", "optB88-vdW single point on a slab in our DFT code, with a search for lower electronic states, 2 runs (156 to 158 atoms): 179 s each on 16 vCPUs (AMD EPYC, Intel Xeon).", "RPBE single point on a slab in our DFT code, with a search for lower electronic states, 2 runs (156 to 158 atoms): 149 to 238 s each on 16 vCPUs (AMD EPYC, Intel Xeon).", "rev-vdW-DF2 single point on a slab in our DFT code, with a search for lower electronic states (156 atoms): 78 s on 16 vCPUs (AMD EPYC).", "rev-vdW-DF2 force constants of an adsorbate by finite differences in our DFT code (158 atoms): 587 s on 16 vCPUs (AMD EPYC)."]}